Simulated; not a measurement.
{"formula": "ZnSnAsP", "space_group": "R3m", "property": "Seebeck coefficient against doping and temperature", "of": {"carriers": "electrons"}, "method": {"name": "Boltzmann equation at a constant relaxation time, on HSE06's bands with spin–orbit coupling, as our own script fitted them to its levels and r²SCAN's", "program": "The DFT code and BoltzTraP2 26.3.1", "known_error": "In our tests on 16 doped crystals with gaps under 1 eV in r²SCAN, it missed 66 measured coefficients by 20 μV/K in the median, and nine in ten by under 70."}, "notes": ["BoltzTraP2 interpolated the bands from 260 k-points that symmetry leaves distinct, and misses further points near the edges by about 1 meV.", "The undoped values hang on the gap, and the coefficient above all on the assumption that electrons and holes have the same relaxation time. At 300 and 600 K they hold only for a perfect crystal, since a real one's defects can outnumber so few carriers. At 300 K the coefficient can be tens of μV/K off, since the sums count no state over 18 kT from the Fermi level.", "Each mass is that of one parabolic band with as many electrons and the same conductivity or Seebeck coefficient. Those are of the electrons alone, and count the undoped crystal's own among them.", "The values without an axis are for grains of all orientations side by side.", "While one sign of carrier conducts, the coefficient depends on how the relaxation time changes with energy, and not on its length. The second set of values has scattering in proportion to the density of states, which in doped crystals missed measurements by more, nearly always falling short, and sometimes had the wrong sign.", "Doping only moves the Fermi level in the static crystal's bands, which is crude at 10²¹ per cm³. Phonon drag and polarons are left out, and whether the crystal can be so doped or so heated isn't calculated."], "caution": "Some of these results are doubtful; see the notes after them.", "values": {"net_doping_per_cm3": [1e+18, 1e+19, 1e+20, 1e+21], "seebeck_coefficient_microvolt_per_K": {"300 K": [-184, -78, -79, null], "600 K": [-325, -197, -135, null], "900 K": [-368, -298, -179, null]}, "seebeck_coefficient_with_scattering_by_density_of_states_microvolt_per_K": {"300 K": [-135, -12, -8, null], "600 K": [-219, -55, 10, null], "900 K": [-274, -118, -10, null]}, "seebeck_coefficient_by_axis_microvolt_per_K": {"a": {"300 K": [-185, -76, -77, null], "600 K": [-322, -191, -133, null], "900 K": [-346, -292, -178, null]}, "c": {"300 K": [-182, -82, -82, null], "600 K": [-334, -210, -138, null], "900 K": [-423, -309, -180, null]}}, "conductivity_over_relaxation_time_1e18_per_ohm_m_s": {"300 K": [0.3, 2.4, 15, null], "600 K": [0.25, 2.1, 15, null], "900 K": [0.26, 1.7, 14, null]}, "conductivity_over_relaxation_time_by_axis_1e18_per_ohm_m_s": {"a": {"300 K": [0.33, 2.6, 16, null], "600 K": [0.27, 2.2, 15, null], "900 K": [0.28, 1.8, 14, null]}, "c": {"300 K": [0.25, 1.9, 15, null], "600 K": [0.21, 1.8, 14, null], "900 K": [0.22, 1.6, 13, null]}}, "undoped_seebeck_coefficient_microvolt_per_K": {"300 K": -588, "600 K": -298, "900 K": -218}, "undoped_seebeck_coefficient_with_scattering_by_density_of_states_microvolt_per_K": {"300 K": -957, "600 K": -484, "900 K": -322}, "undoped_seebeck_coefficient_by_axis_microvolt_per_K": {"a": {"300 K": -509, "600 K": -247, "900 K": -166}, "c": {"300 K": -830, "600 K": -456, "900 K": -373}}, "undoped_conductivity_over_relaxation_time_1e18_per_ohm_m_s": {"300 K": 1.4e-05, "600 K": 0.011, "900 K": 0.15}, "undoped_conductivity_over_relaxation_time_by_axis_1e18_per_ohm_m_s": {"a": {"300 K": 1.6e-05, "600 K": 0.013, "900 K": 0.17}, "c": {"300 K": 1e-05, "600 K": 0.0084, "900 K": 0.11}}, "undoped_carriers_of_each_sign_per_cm3": {"300 K": 36000000000000.0, "600 K": 3.6e+16, "900 K": 6e+17}, "fermi_level_above_the_conduction_band_bottom_eV": {"300 K": [0.02, 0.16, 0.32, null], "600 K": [-0.04, 0.11, 0.3, null], "900 K": [-0.13, 0.04, 0.26, null]}, "conductivity_mass_in_electron_masses": {"300 K": [0.093, 0.12, 0.18, null], "600 K": [0.11, 0.14, 0.19, null], "900 K": [0.15, 0.16, 0.2, null]}, "seebeck_mass_in_electron_masses": {"300 K": [0.084, 0.13, 0.59, null], "600 K": [0.13, 0.22, 0.57, null], "900 K": [0.27, 0.34, 0.57, null]}, "highest_power_factor_over_relaxation_time_1e10_W_per_m_K2_s": {"300 K": 9.6, "600 K": 29, "900 K": 52}, "doping_at_that_power_factor_per_cm3": {"300 K": 1e+20, "600 K": 2e+20, "900 K": 3e+20}, "seebeck_coefficient_at_that_power_factor_microvolt_per_K": {"300 K": -79, "600 K": -108, "900 K": -122}, "with_a_coefficient_of_at_least_100_microvolt_per_K": {"highest_power_factor_over_relaxation_time_1e10_W_per_m_K2_s": {"300 K": 1.1}, "doping_at_that_power_factor_per_cm3": {"300 K": 2e+18}, "seebeck_coefficient_at_that_power_factor_microvolt_per_K": {"300 K": -125}}, "gap_of_these_bands_eV": 0.57}, "structure": {"cell": {"a": 4.062, "c": 20.121}, "sites": [["Zn", "3a", 0, 0, 0], ["Sn", "3a", 0, 0, 0.4767], ["As", "3a", 0, 0, 0.8699], ["P", "3a", 0, 0, 0.3538]], "relaxed_in": "r²SCAN", "starting_structure": "a calculated one from the Alexandria database"}, "ground_state": {"method": "r²SCAN", "program": "dft", "energy_above_hull_meV_per_atom": 39, "magnetic_order": "none"}, "notes_on_the_results": {"notes": ["The bands are r²SCAN's, corrected by a fit to HSE06's own levels at 60 k-points. Near the edges the fit misses a point that is left out of it by about 2 meV, on average.", "The bands have a gap of 0.57 eV, against a gap of 0.22 eV in r²SCAN with spin–orbit coupling.", "Within 0.3 eV of their bottom, the conduction bands have minima at Γ (one valley) and at the zone-boundary point k = (0, 0.5, 1) (3 valleys, 0.25 eV higher). Here k is in the reciprocal axes of the conventional cell. Valleys with a barrier of under 15 meV between them count as one.", "The undoped crystal's own electrons and holes change the coefficient by 10 μV/K or more up to 10¹⁸ per cm³ at 900 K, and the second set's often at heavier doping and lower temperature too. Those values hang on the gap, and on giving electrons and holes the same relaxation time.", "A null Seebeck coefficient at one doping is where the Fermi level would lie over 0.5 eV beyond the gap, which wasn't calculated.", "The highest power factor is sought among the dopings of 10¹⁷ to 10²¹ per cm³ that give the coefficient the carriers' own sign, and leave the Fermi level within 0.5 eV of the gap. At 300 K its coefficient is under 100 μV/K in size, so the carriers' own conduction of heat would leave a poor thermoelectric.", "The remaining notes are on the crystal's structure and ground state.", "In r²SCAN, a gap as narrow as this crystal's is often half the real one, or less."]}, "run_times": {"this_property": ["r²SCAN+SOC single point with band energies, 4 runs (4 atoms, 196 k-points): from 12 s (bands at 6 k-points) to 21 s (bands at 58 k-points) on 4 vCPUs (AMD EPYC), summing to 62 s.", "r²SCAN+SOC single point with band energies, 2 runs (4 atoms, 196 k-points): 13 s (bands at 106 k-points) and 14 s (bands at 105 k-points) on 16 vCPUs (AMD EPYC).", "Gaussian-process model of a hybrid's correction to the bands, 3 runs: 1 to 2 s each on 4 vCPUs (AMD EPYC), summing to 4 s.", "HSE06+SOC single point with band energies, 2 runs (4 atoms, 75 k-points, light settings): 80 s (bands at 28 k-points) and 85 s (bands at 20 k-points) on 16 vCPUs (AMD EPYC).", "BoltzTraP2, band interpolation and Boltzmann transport (4 atoms, 10 bands, 260 irreducible k-points): 21 s on 4 vCPUs (AMD EPYC).", "BoltzTraP2, band interpolation and search for valleys (4 atoms, 10 bands, 260 irreducible k-points): 21 s on 4 vCPUs (AMD EPYC).", "Together these used 58 vCPU-minutes."]}}